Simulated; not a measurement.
{"material": "amorphous SiO₂/largely crystalline HfO₂ with an oxide layer of 50% Li and 50% Ti", "family": "dipole layers between amorphous silica and largely crystalline hafnia", "design": {"dopant": "Li", "codopant": "Ti", "share": 50}, "added_cations_1e14_per_cm2": {"Li": 3.63, "Ti": 3.63}, "method": "Learned potentials made this structure. NEP89 quenched the two films, and PET-MAD relaxed them, and then, with every mass set to 25 u, melted the middle of the stack at 5000 K, held it at 3200 K for 4.5 ps, cooled it to 1400 K in 9 ps and then to 100 K, and relaxed it. r²SCAN at 500 eV (PAW, Γ point, dipole correction) then relaxed it for up to 12 steps, towards 0.12 eV/Å. Atoms tagged 0 stayed where the potentials put them, and those tagged 2 moved as one body. The undoped stacks' and crystalline oxides' values were calculated beforehand in the DFT code, with the same PAW files. A threshold shift is the vacuum step of a blank, which is the same stack with a layer of HfO₂, less this stack's.", "check_against_measurements": "This method missed its check: for six elements, differences between mean shifts were 0.32 V off, where 0.25 was allowed and predicting no change gives 0.44. That supports a large change's direction, and not its size. The other quantities are unchecked. No measured shift was compared for Li. Measured with Ti alone, in other stacks: about +0.25 V for 1 nm of its oxide (Maeng et al., Applied Physics Letters 96, 082905, 2010).", "limits": "There is no silicon channel, gate metal or fixed charge, and the layer was put at the interface by hand. The potentials have no explicit long-range electrostatics. PET-MAD's energies favour large dipoles more than r²SCAN's do, so it probably exaggerates differences between layers. The slab's free faces can set its gap. The melt's height is fixed by an assumed volume for each oxide, which the added thickness mostly repeats.", "note": "This is one small glass. Its step scatters from glass to glass by 0.6 to 1.2 V, depending on the layer, so only the mean of many is a prediction. A state's shares are as the DFT code divides it among the atoms, and another division would give other shares.", "zero_of_the_shifts": "The blank only adds HfO₂ to HfO₂, which should shift nothing, yet its vacuum step lies 0.26 ± 0.05 V from that of the stack with no layer, for an unknown cause. So the zero of these shifts is unsure by about that much, and those from the blank were mostly more negative than the measured ones.", "threshold_shift_of_all_cells_V": {"mean": -0.652, "standard_error": 0.075, "cells": 128, "mean_from_the_stack_with_no_layer": -0.387}, "r2SCAN": {"vacuum_step_hafnia_less_silica_eV": -0.919, "slab_gap_eV": 2.797, "highest_filled_state_shares": {"O": 0.95, "Si": 0.0, "Hf": 0.05, "Li": 0.0, "Ti": 0.0}, "lowest_empty_state_shares": {"O": 0.2, "Si": 0.01, "Hf": 0.02, "Li": 0.0, "Ti": 0.77}, "threshold_shift_V": -0.721, "largest_force_left_eV_per_angstrom": 0.198, "dopants": {"Li": {"effective_coordination_number": 3.86, "oxygen_bond_angstrom": 2.045, "share_of_its_oxygens_on_Si": 0.47, "share_of_its_oxygens_on_Hf": 0.6}, "Ti": {"effective_coordination_number": 4.24, "oxygen_bond_angstrom": 1.863, "share_of_its_oxygens_on_Si": 0.53, "share_of_its_oxygens_on_Hf": 0.53}}, "Si_O_Si_bridges": 41, "oxygens_on_one_Si": 14, "O_O_bonds": 0}, "HSE06_on_that_structure": {"vacuum_step_hafnia_less_silica_eV": -1.0, "slab_gap_eV": 4.057}, "structure_from_the_learned_potentials": {"cell_angstrom": [10.5, 10.5, 28.0], "elements": "O O Si O Si O Si O O O O Si O Si O O Si O O O O O O Si O O O O Si O O O Si Si Si O O Si O O Si O Si O O Si Si O O Si O Si Si O Si Si O O O O O O O O O O O Si O O Si Si O O Hf Hf O O O Hf Hf O O O O Hf Hf O Hf O Hf Hf O O O O O O O Hf Hf O O O O O O O O O Hf Hf O O O Hf Hf O O Hf O Hf O O O O Hf O Hf Hf O Hf Hf O O O O O Hf O Hf O O O Li O Ti O Li O Ti O O O O O Li O Ti Ti Li O", "tags": "000011001110110101010000001100001000010110110011101011110100011001001010111221221112122122212111212211112111122112121222212221112221122212121221111111111111111111", "positions_angstrom": [[2.664, 7.051, 7.423], [5.564, 3.476, 7.894], [6.219, 0.589, 6.924], [2.446, 10.055, 8.834], [5.414, 7.327, 13.685], [7.954, 10.06, 10.058], [6.163, 3.412, 6.393], [1.375, 8.033, 5.39], [8.844, 8.284, 11.636], [6.796, 6.438, 10.001], [0.158, 6.534, 12.109], [8.824, 4.387, 7.212], [5.444, 6.526, 12.214], [7.599, 3.386, 14.133], [7.292, 1.156, 8.036], [1.584, 5.512, 14.202], [5.41, 6.345, 5.9], [4.202, 7.075, 9.803], [6.736, 7.254, 5.591], [0.156, 0.149, 9.916], [0.376, 8.959, 7.641], [8.032, 5.595, 7.892], [9.531, 3.603, 8.452], [0.558, 3.048, 8.474], [3.46, 4.846, 8.472], [6.916, 9.828, 6.19], [6.752, 3.48, 12.726], [6.24, 1.428, 10.514], [0.179, 8.973, 6.043], [4.008, 6.889, 5.206], [3.392, 2.081, 8.494], [5.607, 4.732, 5.576], [10.13, 1.382, 13.912], [7.649, 8.38, 6.382], [3.836, 6.4, 8.35], [9.908, 4.815, 6.071], [5.872, 1.86, 5.927], [0.745, 6.762, 13.62], [5.21, 6.528, 7.499], [0.806, 8.274, 10.182], [10.313, 1.521, 10.693], [7.77, 8.082, 7.992], [5.545, 7.199, 10.714], [9.369, 6.668, 9.739], [9.162, 8.438, 5.744], [3.307, 0.58, 7.872], [7.979, 6.774, 8.93], [9.739, 10.46, 14.7], [10.468, 1.311, 12.293], [0.934, 4.253, 5.966], [0.937, 1.771, 14.769], [4.21, 3.451, 8.758], [7.55, 1.079, 9.66], [7.4, 10.008, 12.84], [0.934, 9.497, 9.101], [7.565, 9.295, 11.415], [0.987, 2.714, 5.344], [4.527, 3.502, 10.365], [1.383, 4.032, 7.495], [1.86, 5.415, 5.332], [4.829, 0.07, 7.62], [0.802, 2.699, 10.051], [8.792, 1.935, 10.283], [2.594, 0.757, 6.417], [7.766, 3.491, 6.412], [8.173, 4.947, 14.267], [0.278, 0.039, 5.536], [2.464, 6.873, 5.803], [6.087, 8.678, 11.03], [0.528, 1.597, 7.725], [10.092, 7.492, 10.93], [1.073, 1.298, 6.196], [2.291, 3.454, 18.976], [9.842, 5.512, 16.898], [8.648, 5.271, 18.619], [2.425, 8.736, 22.373], [0.954, 8.739, 20.98], [2.375, 10.241, 18.069], [8.925, 8.747, 20.773], [2.427, 1.734, 22.373], [7.969, 9.33, 14.715], [7.714, 10.421, 18.175], [3.551, 3.722, 15.097], [1.279, 10.487, 22.794], [10.026, 10.482, 19.218], [2.426, 5.232, 22.371], [10.343, 3.485, 21.258], [2.148, 1.922, 17.048], [7.68, 5.237, 22.357], [3.724, 6.985, 22.743], [5.089, 6.986, 21.267], [3.55, 1.624, 18.583], [3.723, 10.485, 22.748], [7.591, 3.318, 18.387], [0.03, 8.891, 17.161], [4.665, 8.775, 13.68], [8.926, 1.736, 20.775], [7.565, 7.08, 18.878], [0.958, 5.235, 20.974], [5.087, 10.486, 21.27], [3.423, 5.202, 18.729], [4.502, 1.631, 12.849], [4.711, 10.477, 19.209], [10.099, 6.935, 19.045], [3.671, 8.74, 20.787], [4.988, 1.793, 17.251], [7.306, 5.408, 16.893], [4.823, 3.595, 19.103], [1.971, 5.102, 17.04], [6.201, 8.737, 20.974], [5.09, 3.485, 21.267], [0.906, 3.395, 17.532], [10.074, 3.652, 19.065], [6.203, 1.734, 20.981], [9.975, 7.067, 14.663], [10.344, 6.986, 21.256], [3.633, 8.805, 18.645], [8.976, 6.989, 22.725], [6.533, 10.484, 22.792], [7.678, 8.738, 22.359], [8.929, 5.238, 20.772], [6.077, 7.012, 17.509], [1.279, 3.486, 22.794], [8.974, 10.489, 22.736], [3.675, 1.733, 20.787], [2.508, 10.147, 15.225], [1.018, 0.305, 16.414], [2.331, 7.078, 18.741], [7.681, 1.735, 22.363], [10.341, 10.489, 21.26], [3.723, 3.482, 22.743], [8.93, 8.82, 18.548], [8.757, 1.552, 18.657], [6.203, 5.237, 20.973], [6.534, 3.49, 22.788], [1.282, 6.984, 22.788], [4.855, 6.907, 19.157], [8.974, 3.488, 22.728], [0.891, 7.027, 17.338], [3.675, 5.232, 20.787], [5.933, 3.532, 17.181], [0.957, 1.737, 20.978], [6.535, 6.988, 22.787], [10.071, 1.775, 17.168], [5.54, 0.103, 13.693], [8.871, 2.403, 14.028], [8.529, 6.24, 15.524], [6.641, 10.377, 15.377], [7.136, 5.338, 12.39], [4.979, 8.623, 17.156], [5.402, 2.538, 11.706], [8.008, 7.927, 16.479], [4.721, 5.324, 17.114], [6.705, 3.083, 15.418], [2.402, 7.538, 16.1], [4.406, 6.497, 14.634], [5.967, 0.009, 17.111], [6.956, 7.418, 14.223], [3.023, 8.545, 14.688], [3.088, 5.3, 15.334], [2.981, 2.037, 14.292], [1.719, 8.062, 13.516]]}, "structure_after_r2SCAN": {"cell_angstrom": [10.5, 10.5, 28.0], "elements": "O O Si O Si O Si O O O O Si O Si O O Si O O O O O O Si O O O O Si O O O Si Si Si O O Si O O Si O Si O O Si Si O O Si O Si Si O Si Si O O O O O O O O O O O Si O O Si Si O O Hf Hf O O O Hf Hf O O O O Hf Hf O Hf O Hf Hf O O O O O O O Hf Hf O O O O O O O O O Hf Hf O O O Hf Hf O O Hf O Hf O O O O Hf O Hf Hf O Hf Hf O O O O O Hf O Hf O O O Li O Ti O Li O Ti O O O O O Li O Ti Ti Li O", "tags": "000011001110110101010000001100001000010110110011101011110100011001001010111221221112122122212111212211112111122112121222212221112221122212121221111111111111111111", "positions_angstrom": [[2.664, 7.051, 7.423], [5.564, 3.476, 7.894], [6.219, 0.589, 6.924], [2.446, 10.055, 8.834], [5.463, 7.496, 13.572], [7.979, 10.056, 9.944], [6.163, 3.412, 6.393], [1.375, 8.033, 5.39], [8.868, 8.322, 11.581], [6.792, 6.44, 10.012], [0.17, 6.534, 12.035], [8.824, 4.387, 7.212], [5.36, 6.602, 12.166], [7.569, 3.6, 13.799], [7.292, 1.156, 8.036], [2.022, 5.79, 13.802], [5.41, 6.345, 5.9], [4.189, 7.125, 9.772], [6.736, 7.254, 5.591], [0.127, 0.141, 9.847], [0.376, 8.959, 7.641], [8.032, 5.595, 7.892], [9.531, 3.603, 8.452], [0.558, 3.048, 8.474], [3.46, 4.846, 8.472], [6.916, 9.828, 6.19], [6.671, 3.64, 12.436], [6.223, 1.414, 10.462], [0.179, 8.973, 6.043], [4.008, 6.889, 5.206], [3.392, 2.081, 8.494], [5.607, 4.732, 5.576], [10.103, 1.651, 13.704], [7.649, 8.38, 6.382], [3.836, 6.4, 8.35], [9.908, 4.815, 6.071], [5.872, 1.86, 5.927], [0.896, 6.902, 13.446], [5.21, 6.528, 7.499], [0.834, 8.273, 10.153], [10.325, 1.519, 10.613], [7.77, 8.082, 7.992], [5.528, 7.254, 10.671], [9.372, 6.678, 9.707], [9.162, 8.438, 5.744], [3.307, 0.58, 7.872], [7.976, 6.774, 8.92], [9.71, 10.76, 14.53], [10.565, 1.306, 12.18], [0.934, 4.253, 5.966], [0.807, 2.219, 14.587], [4.21, 3.451, 8.758], [7.556, 1.083, 9.637], [7.442, 10.195, 12.646], [0.943, 9.494, 9.081], [7.603, 9.332, 11.318], [0.987, 2.714, 5.344], [4.478, 3.543, 10.353], [1.383, 4.032, 7.495], [1.86, 5.415, 5.332], [4.829, 0.07, 7.62], [0.827, 2.701, 10.029], [8.793, 1.938, 10.256], [2.594, 0.757, 6.417], [7.766, 3.491, 6.412], [8.118, 5.169, 13.843], [0.278, 0.039, 5.536], [2.464, 6.873, 5.803], [6.118, 8.713, 10.965], [0.528, 1.597, 7.725], [10.105, 7.508, 10.881], [1.073, 1.298, 6.196], [1.871, 3.812, 18.618], [9.637, 5.526, 16.575], [8.329, 5.426, 18.199], [2.105, 8.95, 21.935], [0.635, 8.953, 20.542], [2.107, 10.477, 17.727], [8.605, 8.961, 20.334], [2.107, 1.948, 21.934], [7.946, 9.621, 14.543], [7.461, 10.624, 17.771], [3.88, 3.859, 14.997], [0.959, 10.701, 22.356], [9.758, 10.716, 18.777], [2.106, 5.446, 21.932], [10.023, 3.699, 20.819], [1.927, 2.209, 16.761], [7.36, 5.452, 21.919], [3.404, 7.199, 22.305], [4.769, 7.2, 20.829], [3.32, 1.85, 18.207], [3.403, 10.699, 22.31], [7.244, 3.555, 17.926], [-0.121, 9.138, 16.79], [4.59, 8.866, 13.523], [8.606, 1.95, 20.337], [7.242, 7.244, 18.415], [0.638, 5.449, 20.536], [4.767, 10.7, 20.832], [3.062, 5.429, 18.346], [4.454, 1.7, 12.8], [4.436, 10.67, 18.779], [9.808, 7.156, 18.561], [3.352, 8.954, 20.349], [4.748, 1.898, 16.813], [7.119, 5.689, 16.36], [4.455, 3.706, 18.649], [1.818, 5.317, 16.512], [5.881, 8.951, 20.536], [4.77, 3.699, 20.829], [0.587, 3.674, 17.107], [9.719, 3.815, 18.665], [5.883, 1.948, 20.542], [10.264, 7.038, 14.654], [10.024, 7.2, 20.818], [3.347, 8.991, 18.196], [8.656, 7.204, 22.287], [6.213, 10.698, 22.354], [7.358, 8.952, 21.921], [8.609, 5.452, 20.334], [5.754, 7.197, 17.058], [0.959, 3.7, 22.356], [8.654, 10.703, 22.297], [3.355, 1.947, 20.348], [2.345, 10.56, 14.883], [0.811, 0.565, 16.175], [2.013, 7.263, 18.304], [7.361, 1.949, 21.925], [10.021, 10.703, 20.822], [3.403, 3.696, 22.305], [8.7, 9.022, 18.128], [8.455, 1.79, 18.233], [5.883, 5.452, 20.535], [6.214, 3.704, 22.35], [0.962, 7.198, 22.35], [4.542, 7.163, 18.718], [8.654, 3.702, 22.29], [0.603, 7.233, 16.832], [3.355, 5.446, 20.349], [5.565, 3.645, 16.64], [0.637, 1.951, 20.54], [6.215, 7.202, 22.349], [9.827, 2.002, 16.795], [5.481, 0.219, 13.516], [8.825, 2.627, 13.59], [8.384, 6.422, 15.176], [6.537, 10.598, 15.116], [7.102, 5.441, 11.99], [4.781, 8.878, 16.752], [5.361, 2.548, 11.618], [8.048, 8.156, 16.128], [4.481, 5.502, 16.859], [6.743, 3.233, 15.102], [2.332, 7.925, 15.834], [4.819, 6.624, 14.767], [5.72, 0.175, 16.816], [7.058, 7.694, 13.905], [2.881, 8.942, 14.442], [3.274, 5.453, 15.13], [2.952, 2.112, 14.241], [1.634, 8.34, 13.25]]}, "run_times": ["melt and quench of 2 cells with the learned potential PET-MAD, 64 runs (162 atoms): 2,114 to 5,623 s each on 4 vCPUs (AMD EPYC, Intel Xeon).", "r²SCAN relaxation, 128 runs (162 atoms): 72 to 1,006 s each on 16 vCPUs (AMD EPYC, Intel Xeon).", "HSE06 single point, 4 runs (162 atoms): 407 to 1,090 s each on 16 vCPUs (AMD EPYC, Intel Xeon)."]}